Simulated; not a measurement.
{"formula": "Y4O4S3", "space_group": "Amm2", "property": "spin–orbit splittings at the band edges", "method": {"name": "r²SCAN with spin–orbit coupling", "program": "dft", "known_error": "In our tests on 11 semiconductors with no atom heavier than tellurium, r²SCAN's split-off energies were typically 5% under the measured ones (in Carrier and Wei, arXiv:cond-mat/0403409), while its gaps are usually too narrow, and its spin splittings have had only one test against measurement (Sakano et al., arXiv:1205.3005)."}, "notes": ["The bands, and so the gap, were made self-consistent with spin–orbit coupling, with no atom moved.", "Coordinates of k are in the reciprocal axes of the conventional cell.", "The remaining notes are on the crystal's structure and ground state.", "The gap in r²SCAN is typically 20 to 30% too narrow, by our tests."], "values": {"r²SCAN_gap_without_the_coupling_eV": 2.42, "r²SCAN_gap_with_the_coupling_eV": 2.42, "valence_top_at": "zone-boundary point k = (0.5, 0, 0)", "conduction_bottom_at": "zone-boundary point k = (0.5, 0, 0)", "valence_spin_splitting_meV": 0, "valence_spin_splitting_coefficient_α_eV_Å": "under 0.05", "conduction_spin_splitting_meV": 0, "conduction_spin_splitting_coefficient_α_eV_Å": "under 0.05"}, "structure": {"cell": {"a": 8.155, "b": 3.775, "c": 12.082}, "sites": [["Y", "2a", 0, 0, 0], ["Y", "2b", 0.5, 0, 0.0175], ["Y", "4c", 0.2358, 0, 0.6865], ["O", "2a", 0, 0, 0.5925], ["O", "2b", 0.5, 0, 0.6198], ["O", "4c", 0.2449, 0, 0.0854], ["S", "2a", 0, 0, 0.3172], ["S", "4c", 0.3683, 0, 0.3521]], "relaxed_in": "r²SCAN", "starting_structure": "a calculated one, made by putting other elements into a structure from the Materials Project or the Crystallography Open Database and relaxing it with the learned potential PET-OMat"}, "ground_state": {"method": "r²SCAN", "program": "dft", "energy_above_hull_meV_per_atom": 27, "magnetic_order": "none"}, "notes_on_the_results": {"notes": ["Without the coupling, neither edge is a threefold level that lies clear of the other bands, so no split-off energy is given.", "Spins at the valence edge: the band's two branches lie within 1 meV of each other. Near the zone-boundary point k = (0.5, 0, 0) they have no splitting that is linear in k, or one with a coefficient under 0.05 eV Å. The fit gives about 0.005, which is too small to be resolved here.", "Spins at the conduction edge: the band's two branches lie within 1 meV of each other. Near the zone-boundary point k = (0.5, 0, 0) they have no splitting that is linear in k, or one with a coefficient under 0.05 eV Å. The fit gives about 0.030, which is too small to be resolved here."]}, "run_times": {"this_property": ["r²SCAN+SOC single point with band energies (11 atoms, 48 k-points, with a search for the band edges over many further k-points): 34 s on 16 vCPUs (AMD EPYC)."]}}